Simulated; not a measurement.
{"series": "decomposition of an adsorbed fragment, as the crystal changes (reaction: SbH₂* → SbH* + H*; face: (001)-2×1; cover of the other sites: none; site: the two atoms of one dimer; other atom's group: H)", "what_changes": "the crystal", "about": "These values are gathered from the members' own records, and the series may have further members that aren't given here. A pair of members is compared in the methods that have both. The methods disagree on it if two put it in opposite orders, each by more than any stated margin, and it's otherwise too close to tell if one is within that margin. Signs are counted likewise. A percentage is null where the mean size is within the margin. Agreement between methods doesn't show that they're right.", "quantities": [{"quantity": "the reaction energy, in eV", "methods_and_checks": ["Plane-wave PAW DFT on slabs in the DFT code, with no zero-point terms. A learned potential proposed the structures, r²SCAN+rVV10 converged them, and any other method is a single point on those. This sort of step missed our check against measurements. Against a barrier that we estimated from the measured lifetime of SiH₃ on Si(001) and an assumed prefactor, with zero-point terms added and the lowest of our mechanisms, r²SCAN+rVV10 was 0.34 eV too low (36% of its size). On the same structures the error was 0.34 eV (37%) in HSE06-D3(BJ), 0.53 eV (56%) in rev-vdW-DF2, 0.40 eV (43%) in RPBE. RPBE has no dispersion term, so can put a state that dispersion binds, as it does a large adsorbed molecule, far too high. The methods' agreement is therefore also counted without it."], "members": [{"member": "Ge, at the two atoms of one dimer (Ge–SbH₂ and Ge–H)", "r²SCAN+rVV10": -0.75, "HSE06-D3(BJ)": -0.66, "rev-vdW-DF2": -0.55, "RPBE": -0.5}, {"member": "Si, at the two atoms of one dimer (Si–SbH₂ and Si–H)", "note": "Its own record lists a doubt. In one of its states a bare dimer is flat, and the methods disagree on what that costs.", "r²SCAN+rVV10": -1.37, "HSE06-D3(BJ)": -1.31, "rev-vdW-DF2": -1.23, "RPBE": -1.14}], "agreement": {"margin": 0.03, "all methods but RPBE": {"on_each_member's_sign": {"agree": 2, "disagree": 0}, "on_each_pair's_order": {"agree": 1, "disagree": 0}}, "all methods": {"on_each_member's_sign": {"agree": 2, "disagree": 0}, "on_each_pair's_order": {"agree": 1, "disagree": 0}}, "HSE06-D3(BJ) against r²SCAN+rVV10": {"on_each_member's_sign": {"agree": 2, "disagree": 0}, "on_each_pair's_order": {"agree": 1, "disagree": 0}, "mean_difference": 0.075, "mean_absolute_difference_as_percent_of_the_mean_size": 7.1, "mean_absolute_difference_in_changes_between_members_as_percent_of_their_mean_size": 4.8}, "rev-vdW-DF2 against r²SCAN+rVV10": {"on_each_member's_sign": {"agree": 2, "disagree": 0}, "on_each_pair's_order": {"agree": 1, "disagree": 0}, "mean_difference": 0.17, "mean_absolute_difference_as_percent_of_the_mean_size": 16.0, "mean_absolute_difference_in_changes_between_members_as_percent_of_their_mean_size": 9.7}, "RPBE against r²SCAN+rVV10": {"on_each_member's_sign": {"agree": 2, "disagree": 0}, "on_each_pair's_order": {"agree": 1, "disagree": 0}, "mean_difference": 0.24, "mean_absolute_difference_as_percent_of_the_mean_size": 22.6, "mean_absolute_difference_in_changes_between_members_as_percent_of_their_mean_size": 3.2}}}]}